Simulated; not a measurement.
{"formula": "MnNi2P", "space_group": "Pnma", "property": "orbital make-up of the electronic states", "method": {"name": "r²SCAN, with Löwdin's projections of the states", "program": "our DFT code", "known_error": "In our tests on 61 crystals, our DFT code and VASP agreed within 0.05 eV on a centre and 1 point on a share nine times in ten, but another choice of orbitals often changes a share by 10 to 60% of itself, and typically moves a centre by 0.1 eV, or by 0.3 for an early metal's d and 0.7 for a metal's p."}, "notes": ["Our DFT code projects the states on free atoms' orbitals, made orthogonal by Löwdin's method, and our own script averages over energy, so counts and shares are approximate.", "A shell's centre is the mean energy of the middle 80% of its filled states, over all its element's atoms, and its marks are the means around their 10% and 90% points. Its count includes its share of the bonds, so a formally empty shell has one too.", "Energies are from the Fermi level, and states are counted down to −12 eV, or −17 for P 3p. A shell may have gaps between its marks, so its centre is a mean and needn't be a level. Weight in a distant band can pull a mark far out, and the centre too.", "Densities of states are of both spins, and are converged to about 5%, except beside narrow peaks and in dips. Those at the Fermi level are averaged over about 0.1 eV, so beside a steep edge they take in its tail.", "The rest of the states lies in shells that aren't named, such as most elements' outer s, or in no orbital, as between the atoms. Most metals' empty p shells aren't projected on, so their neighbours' counts and shares take in part of that weight.", "The remaining notes are on the crystal's structure and ground state.", "A non-collinear magnetic order, of which none was calculated, may be lower.", "r²SCAN can give a metal moments that are too large, or that the real one lacks, and can choose the wrong order."], "caution": "The crystal's structure or ground state is in some doubt; see the notes after the results.", "values": {"filled_shells": {"Mn 3d": {"electrons_per_atom": 5.6, "centre_eV": -3.12, "lower_mark_eV": -4.9, "upper_mark_eV": -1.2}, "Ni 3d": {"electrons_per_atom": 8.9, "centre_eV": -2.41, "lower_mark_eV": -4.5, "upper_mark_eV": -1.0}, "P 3p": {"electrons_per_atom": 4.0, "centre_eV": -5.84, "lower_mark_eV": -7.8, "upper_mark_eV": -1.9}}, "states_at_the_fermi_level_per_eV_per_atom": 0.35, "mean_states_per_eV_per_atom_in_ranges_from_the_fermi_level": {"−1.5 to 0 eV": 0.95, "−0.3 to 0 eV": 0.39, "0 to 0.3 eV": 0.34, "0 to 1.5 eV": 0.45}, "shares_at_the_fermi_level_percent": {"Ni 3d": 51, "Mn 3d": 20, "P 3p": 16, "the rest": 14}, "states_at_the_fermi_level_per_eV_per_atom_of_its_element": {"Mn 3d": 0.28, "Ni 3d": 0.35, "P 3p": 0.22}}, "structure": {"cell": {"a": 6.464, "b": 6.287, "c": 4.628}, "sites": [["Mn", "4c", 0.0327, 0.25, 0.1163], ["Ni", "8d", 0.1756, 0.0527, 0.6047], ["P", "4c", 0.3839, 0.25, 0.8794]], "relaxed_in": "r²SCAN", "starting_structure": "a calculated one from the Alexandria database"}, "ground_state": {"method": "r²SCAN", "program": "our DFT code", "energy_above_hull_meV_per_atom": 0, "magnetic_order": "antiferromagnetic"}, "notes_on_the_results": {"notes": ["Within 1.5 eV of the Fermi level the density of states, per eV and atom and averaged over about 0.1 eV, is highest (1.93) at −1.40 eV. Within 1.5 eV of the Fermi level it is lowest (0.32) at +0.65 eV.", "The remaining notes are on the crystal's structure and ground state.", "In its magnetic order, a distortion shifts atoms by up to 0.02 Å, which is averaged out in the structure that is given."]}, "run_times": {"this_property": ["Our DFT code, r²SCAN single point with density of states (32 atoms, 144 k-points, 770-point k-mesh for the density of states, spin-polarised): 5.1 min on 16 vCPUs (Intel Xeon)."]}}